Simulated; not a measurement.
{"formula": "Na2Ga3Sb3", "space_group": "Pnma", "property": "effective masses", "method": {"name": "r²SCAN+rVV10 without spin–orbit coupling or phonons, as the bare bands' conductivity masses, averaged over each edge's carriers at 300 K", "program": "The DFT code and BoltzTraP2 26.3.1", "known_error": "In our tests against HSE06 with spin–orbit coupling, r²SCAN's mean masses were 8% off for the electrons of 12 semiconductors and 13% off for the holes of nine, which were mostly too light."}, "notes": ["A carrier's mass is the harmonic mean over directions.", "The distance to the next band is the least at one k-point, among the states within 0.1 eV of the edge.", "Spin–orbit coupling on its heavy atoms can change the masses markedly.", "Coordinates of k are in the reciprocal axes of the conventional cell.", "The remaining notes are on the crystal's structure and ground state.", "Without spin–orbit coupling, a narrow gap in r²SCAN+rVV10 of a compound of Sb, Te, Hg or Tl can be too wide as well as too narrow."], "structure": {"cell": {"a": 26.727, "b": 4.283, "c": 7.23}, "sites": [["Na", "4c", 0.0032, 0.25, 0.2213], ["Na", "4c", 0.183, 0.25, 0.2503], ["Ga", "4c", 0.1223, 0.25, 0.8968], ["Ga", "4c", 0.2923, 0.25, 0.0677], ["Ga", "4c", 0.3814, 0.25, 0.9521], ["Sb", "4c", 0.0718, 0.25, 0.5861], ["Sb", "4c", 0.2197, 0.25, 0.792], ["Sb", "4c", 0.4071, 0.25, 0.59]], "relaxed_in": "r²SCAN+rVV10", "starting_structure": "a calculated one from the Materials Project"}, "values": {"electron_mass_mₑ": 0.19, "electron_masses_by_direction_mₑ": {"along b": 0.13, "along c": 0.24, "along a": 0.25}, "electron_density_of_states_mass_mₑ": 0.29, "effective_density_of_conduction_states_at_300_K_per_cm3": 3.9e+18, "conduction_bottom_at": "near k = (0, 0, 0.07)", "distance_to_the_next_conduction_band_eV": 0.0, "hole_mass_mₑ": 0.31, "hole_masses_by_direction_mₑ": {"along a": 0.21, "along c": 0.29, "along b": 0.7}, "hole_density_of_states_mass_mₑ": 0.34, "effective_density_of_valence_states_at_300_K_per_cm3": 5e+18, "valence_top_at": "Γ", "distance_to_the_next_valence_band_eV": 0.11}, "ground_state": {"method": "r²SCAN+rVV10", "program": "dft", "energy_above_hull_meV_per_atom": 0, "magnetic_order": "none"}, "run_times": {"this_property": ["r²SCAN+rVV10 single point with band energies, 7 runs (32 atoms, 30 k-points): from 11 s (bands at 1 k-point) to 2.9 min (bands at 320 k-points) on 16 vCPUs, summing to 10 min.", "BoltzTraP2, band interpolation and Boltzmann transport (32 atoms, 14 bands, 585 irreducible k-points): 6 s on 4 vCPUs (Intel Xeon).", "Together these used 2.8 vCPU-hours."]}}